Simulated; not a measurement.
{"formula": "LaGaOS2", "space_group": "Pbcm", "property": "point defect", "of": {"defect": "S vacancy", "site": ["S", "4d", 0.3427, 0.5096, 0.25]}, "method": {"name": "DD-RSH-CAM supercell at one k-point, with the atoms held where r²SCAN left them after a search in PBEsol, and corrected for its size", "program": "VASP 6.6.1, with our DFT code for the band gap and the permittivities, and pydefect 0.10.1 for the correction", "known_error": "Seven anion vacancies' levels were 0.2 eV from measured ones on average."}, "notes": ["In our tests on nine oxides of Zn, Cd or main-group metals, DD-RSH-CAM's gap was always wider than the measured one, by 0.7 eV on average. So this gap may be too wide, and levels may lie nearer one edge or both than is given.", "The remaining notes are on the crystal's structure and ground state.", "A real form can lie above another if it is made at high pressure or temperature. DFT can also misrank two forms, as r²SCAN puts rutile above anatase, and hcp Co above bcc.", "The gap in r²SCAN is typically 20 to 30% too narrow, by our tests."], "caution": "Some of these results are doubtful; see the notes after them.", "structure": {"cell": {"a": 5.791, "b": 11.51, "c": 5.574}, "sites": [["La", "4d", 0.1501, 0.1075, 0.25], ["Ga", "4d", 0.4815, 0.8351, 0.25], ["O", "4c", 0.3758, 0.25, 0], ["S", "4d", 0.0999, 0.8452, 0.25], ["S", "4d", 0.3427, 0.5096, 0.25]], "relaxed_in": "r²SCAN", "starting_structure": "a calculated one from the Materials Project"}, "values": {"host_band_gap_eV": 3.42, "stable_charges": [2, 0], "further_charges_may_be_stable": true, "transition_levels": [{"charges": "+2/0", "above_valence_band_eV": 1.89, "below_conduction_band_eV": 1.53}]}, "ground_state": {"method": "r²SCAN", "program": "our DFT code", "energy_above_hull_meV_per_atom": 13, "magnetic_order": "none"}, "notes_on_the_results": {"notes": ["Charges from +2 to 0 were calculated, in a supercell of 80 atoms whose images lie 11.6 Å apart. There, at one mean-value k-point, away from Γ, VASP relaxed six defect structures with PBEsol, and then, with r²SCAN, the best at each charge that the defect held. A relaxation stops, often at its first step in the second functional, once it is predicted to gain under 4 meV more in the first or 8 meV in the second, and that gain is counted. One that runs out of steps may have up to 50 meV left. The size correction (after Kumagai and Oba) uses a static permittivity of 16 to 33 by axis. Of two sites it is on the one that is lowest at a charge of +2, by 1.16 eV in PBEsol. Its other charges were started only there, and on another site its levels may differ.", "VASP then ran DD-RSH-CAM on three of the defect's structures and on the perfect cell, with the atoms held. Those are the states that were stable in r²SCAN or might become so, and the hybrid hasn't tested any other charge. The valence-band top is the perfect cell's highest level, moved by r²SCAN's step from its k-point to the true top, and the gap of 3.4 eV is DD-RSH-CAM's by our DFT code. DD-RSH-CAM's share of exact exchange falls from 100% at short range to 16% at long range, which is the inverse of the crystal's electronic permittivity, and is half way between at 0.4 Å.", "As the Fermi level rises through the gap, the defect's charge seems to go from +2 to 0. (+2/0) lies 1.89 eV above the valence-band top and 1.53 eV below the conduction-band bottom. It takes more than one electron at once (negative U), and there the charge +1 lies 0.17 eV higher. No negative state was found to be stable in the gap.", "Counting from the valence-band top, the study from r²SCAN's energies, in HSE06's gap of 3.0 eV, has (+2/0) at 1.55 eV. That puts (+2/0) 1.49 eV below HSE06's conduction-band bottom.", "At a charge of +2, its nearest Ga (at first 2.25 Å away) moves about 0.15 Å outwards. At a charge of 0, its nearest Ga (at first 2.25 Å away) moves about 0.45 Å inwards.", "Much of the conduction-band bottom lies on La, whose 4f levels r²SCAN misplaces, so the defect's levels are less sure than usual. No run was made at a negative charge, since the search stops where PBEsol shows no level of the defect's own for more electrons, so such a state isn't ruled out.", "The study in r²SCAN has these doubts, which the hybrid hasn't tested. With the Fermi level at the conduction-band bottom, O on S's site and a distant vacancy of O together cost 0.6 eV less, so there this vacancy may turn into such a pair. A separate search, for the crystal's doping limits, found this defect lower, with a formation energy at the valence-band top of 7.10 eV at a charge of −2, though perhaps on another site. So a stable charge or a level may be missing or wrong here.", "The remaining notes are on the crystal's structure and ground state.", "The crystal lies 13 meV per atom above another structure of this formula, one built by analogy with a form of LaGaOSe₂, in space group Pca2_1."]}, "run_times": {"this_property": ["Our DFT code, r²SCAN DFPT permittivity and Born charges with their ground state (20 atoms, 48 k-points, further k-points of its own for the field's response): 25 s on 16 vCPUs (AMD EPYC).", "Our DFT code, RPA@r²SCAN dielectric matrix at one q-point with its ground state (20 atoms, 2 k-points, 1,550 empty bands, 150 eV screening cutoff): 52 s on 16 vCPUs (Intel Xeon).", "Our DFT code, DD-RSH-CAM single point (20 atoms, 24 k-points): 1.8 min on 16 vCPUs (Intel Xeon).", "Our DFT code, DD-RSH-CAM's screened stand-in single point with band energies (20 atoms, 24 k-points, bands at 3 k-points): 5.0 min on 16 vCPUs (Intel Xeon).", "Our DFT code, r²SCAN single point (20 atoms, 24 k-points): 19 s on 4 vCPUs (Intel Xeon).", "Our DFT code, HSE06 single point with band energies (20 atoms, 24 k-points, bands at 3 k-points): 2.1 min on 16 vCPUs (AMD EPYC).", "Our DFT code, r²SCAN single point with band energies (20 atoms, 64 k-points, bands at 4 k-points): 35 s on 4 vCPUs (Intel Xeon).", "Our DFT code, r²SCAN DFPT Γ-point phonons, permittivity and Born charges with their ground state (20 atoms, 48 k-points, further k-points of its own for the field's response): 75 s on 16 vCPUs (AMD EPYC).", "pydefect, finite-size charge corrections, 9 runs: 2 to 3 s each on 4 vCPUs, summing to 24 s.", "Its runs, timed or not, include those on the perfect crystal, and the semilocal search for the defect's structures."]}}